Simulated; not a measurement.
{"formula": "Rb2P2S6", "space_group": "Immm", "property": "infrared spectrum", "method": {"name": "r²SCAN+rVV10, from the harmonic vibrations at Γ and the Born charges, with the response to a field in r²SCAN", "program": "dft", "known_error": "In our tests of r²SCAN on 200 measured infrared and Raman lines of 41 crystals, half of the frequencies were within 1.6% and nine in ten within 7%, soft ones worst, but no intensity was compared with a measurement."}, "notes": ["By symmetry, the optical modes are 5Ag + 3B1g + 3B2g + 4B3g, seen in Raman spectra alone; 4B1u + 3B2u + 4B3u, seen in infrared spectra alone; and Au, seen in neither.", "Only a few kinds of bond are examined in naming a mode's motion, so it may also stretch others.", "The lines are at their harmonic, transverse frequencies. Stability away from Γ wasn't calculated. Intensities are areas, averaged over directions and for a mole of the formula as it's written. A relative one has the largest as 100, and is null where symmetry forbids the line. Brackets give the direction of the field that is absorbed. Only the main shares of the kinetic energy are given.", "The remaining notes are on the crystal's structure and ground state.", "The gap in r²SCAN+rVV10 is typically 20 to 30% too narrow, by our tests."], "caution": "Some of these results are doubtful; see the notes after them.", "values": {"infrared_active_lines": 11, "strongest_line_cm-1": 538, "its_intensity_km_per_mol": 1110, "total_intensity_km_per_mol": 2696, "highest_polar_longitudinal_frequency_cm-1": 693, "lines": [{"frequency_cm-1": 47, "symmetry": "B3g", "relative_intensity": null, "raman_active": true, "kinetic_energy": "Rb 67%, S 28%"}, {"frequency_cm-1": 63, "symmetry": "B1g", "relative_intensity": null, "raman_active": true, "kinetic_energy": "Rb 93%"}, {"frequency_cm-1": 64, "symmetry": "B2g", "relative_intensity": null, "raman_active": true, "kinetic_energy": "S 87%", "motion": "turns P₂S₆ groups"}, {"frequency_cm-1": 76, "symmetry": "B2u (∥ b)", "relative_intensity": 4, "raman_active": false, "kinetic_energy": "Rb 59%, S 29%"}, {"frequency_cm-1": 76, "symmetry": "B3u (∥ a)", "relative_intensity": 0, "raman_active": false, "kinetic_energy": "S 100%", "motion": "bends P₂S₆ groups"}, {"frequency_cm-1": 77, "symmetry": "Ag", "relative_intensity": null, "raman_active": true, "kinetic_energy": "Rb 97%"}, {"frequency_cm-1": 85, "symmetry": "B1u (∥ c)", "relative_intensity": 5, "raman_active": false, "kinetic_energy": "Rb 59%, S 29%"}, {"frequency_cm-1": 92, "symmetry": "B3g", "relative_intensity": null, "raman_active": true, "kinetic_energy": "S 57%, Rb 33%", "motion": "turns P₂S₆ groups"}, {"frequency_cm-1": 94, "symmetry": "B3u (∥ a)", "relative_intensity": 5, "raman_active": false, "kinetic_energy": "Rb 59%, S 29%"}, {"frequency_cm-1": 95, "symmetry": "B1g", "relative_intensity": null, "raman_active": true, "kinetic_energy": "S 97%", "motion": "turns P₂S₆ groups"}, {"frequency_cm-1": 116, "symmetry": "Au", "relative_intensity": null, "raman_active": false, "kinetic_energy": "S 100%", "motion": "bends P₂S₆ groups"}, {"frequency_cm-1": 169, "symmetry": "Ag", "relative_intensity": null, "raman_active": true, "kinetic_energy": "S 89%", "motion": "bends P₂S₆ groups"}, {"frequency_cm-1": 183, "symmetry": "B1g", "relative_intensity": null, "raman_active": true, "kinetic_energy": "S 96%", "motion": "bends P₂S₆ groups"}, {"frequency_cm-1": 193, "symmetry": "B2u (∥ b)", "relative_intensity": 1, "raman_active": false, "kinetic_energy": "S 90%", "motion": "bends P₂S₆ groups"}, {"frequency_cm-1": 197, "symmetry": "B2g", "relative_intensity": null, "raman_active": true, "kinetic_energy": "S 76%, P 24%", "motion": "bends P₂S₆ groups"}, {"frequency_cm-1": 235, "symmetry": "B1u (∥ c)", "relative_intensity": 3, "raman_active": false, "kinetic_energy": "S 91%", "motion": "bends P₂S₆ groups"}, {"frequency_cm-1": 252, "symmetry": "B3g", "relative_intensity": null, "raman_active": true, "kinetic_energy": "S 70%, P 30%", "motion": "bends P₂S₆ groups"}, {"frequency_cm-1": 257, "symmetry": "B3u (∥ a)", "relative_intensity": 0, "raman_active": false, "kinetic_energy": "S 89%", "motion": "bends P₂S₆ groups"}, {"frequency_cm-1": 309, "symmetry": "Ag", "relative_intensity": null, "raman_active": true, "kinetic_energy": "S 74%, P 26%", "motion": "bends P₂S₆ groups"}, {"frequency_cm-1": 334, "symmetry": "B3g", "relative_intensity": null, "raman_active": true, "kinetic_energy": "P 55%, S 45%", "motion": "stretches P–S antisymmetrically"}, {"frequency_cm-1": 388, "symmetry": "B1u (∥ c)", "relative_intensity": 27, "raman_active": false, "kinetic_energy": "S 80%, P 20%", "motion": "stretches P–S"}, {"frequency_cm-1": 411, "symmetry": "Ag", "relative_intensity": null, "raman_active": true, "kinetic_energy": "S 96%", "motion": "stretches P–S symmetrically"}, {"frequency_cm-1": 525, "symmetry": "B2u (∥ b)", "relative_intensity": 7, "raman_active": false, "kinetic_energy": "P 65%, S 35%", "motion": "stretches P–S"}, {"frequency_cm-1": 538, "symmetry": "B1u (∥ c)", "relative_intensity": 100, "raman_active": false, "kinetic_energy": "S 54%, P 46%", "motion": "stretches P–S"}, {"frequency_cm-1": 603, "symmetry": "Ag", "relative_intensity": null, "raman_active": true, "kinetic_energy": "P 61%, S 39%", "motion": "stretches P–S symmetrically"}, {"frequency_cm-1": 659, "symmetry": "B3u (∥ a)", "relative_intensity": 89, "raman_active": false, "kinetic_energy": "P 63%, S 37%", "motion": "stretches P–S antisymmetrically"}, {"frequency_cm-1": 665, "symmetry": "B2g", "relative_intensity": null, "raman_active": true, "kinetic_energy": "P 64%, S 36%", "motion": "stretches P–S antisymmetrically"}]}, "structure": {"cell": {"a": 6.932, "b": 8.335, "c": 9.225}, "sites": [["Rb", "4g", 0, 0.2632, 0], ["P", "4i", 0, 0, 0.34], ["S", "4h", 0, 0.1876, 0.5], ["S", "8m", 0.2445, 0, 0.2304]], "relaxed_in": "r²SCAN+rVV10", "starting_structure": "a calculated one from the Materials Project"}, "ground_state": {"method": "r²SCAN+rVV10", "program": "dft", "energy_above_hull_meV_per_atom": 0, "magnetic_order": "none"}, "notes_on_the_results": {"notes": ["The second strongest line, at 659 cm⁻¹, is 89% as strong as the strongest, so a small error could make them change places.", "The Born charges, as means over directions and each element's atoms, are 1.21 for Rb, 2.48 for P and −1.23 for S. A line's dipole needn't follow from the mean Born charges, since their principal values run from 0.76 to 3.72 for P and from −2.37 to −0.42 for S."]}, "run_times": {"this_property": ["r²SCAN+rVV10 finite-difference Γ-point phonons with their ground state (10 atoms, 72 k-points): 40 s on 16 vCPUs (AMD EPYC).", "r²SCAN DFPT permittivity and Born charges with their ground state (10 atoms, 72 k-points, further k-points of its own for the field's response): 19 s on 16 vCPUs (AMD EPYC).", "Together these used 16 vCPU-minutes."]}}